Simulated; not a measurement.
{"formula": "SrPbTi2O6", "space_group": "Amm2", "property": "electric field gradients and quadrupole couplings", "method": {"name": "r²SCAN", "program": "dft", "known_error": "In our tests on 74 crystals, 83 quadrupole couplings of various elements lay typically 10% from the measured ones, and within 25% four times in five, though small ones can be far off."}, "notes": ["The gradients are for atoms at rest. Vzz is the tensor's principal value of largest size. A coupling is the size of eQVzz/h, for the isotope's tabulated quadrupole moment Q (Stone, IAEA, INDC(NDS)-0833, 2021). A site's number counts its element's sites in the structure's order.", "Spin–orbit coupling is left out, which can move the gradients at and beside Pb. In our tests it moved some heavy elements' by next to nothing, and Bi's in Bi₂Se₃ by over half.", "We haven't compared a gradient at Pb with measurement, so the known error doesn't cover it.", "The remaining notes are on the crystal's structure and ground state.", "The gap in r²SCAN is typically 20 to 30% too narrow, by our tests."], "caution": "Some of these results are doubtful; see the notes after them.", "structure": {"cell": {"a": 3.898, "b": 7.788, "c": 8.167}, "sites": [["Sr", "2a", 0, 0, 0], ["Pb", "2a", 0, 0, 0.4799], ["Ti", "4e", 0.5, 0.2538, 0.2508], ["O", "2b", 0.5, 0, 0.2912], ["O", "2b", 0.5, 0, 0.7766], ["O", "4d", 0, 0.2434, 0.2827], ["O", "4e", 0.5, 0.2338, 0.0321]], "relaxed_in": "r²SCAN", "starting_structure": "a calculated one, made by putting other elements into a structure from the Materials Project or the Crystallography Open Database and relaxing it with the learned potential PET-OMat"}, "values": {"sites": {"Sr": {"Vzz_1e21_V_per_m2": 3.14, "asymmetry": 0.2, "isotope": "87Sr", "quadrupole_coupling_size_MHz": 23.1, "highest_NQR_line_MHz": 3.84}, "Pb": {"Vzz_1e21_V_per_m2": -10.3, "asymmetry": 0.15}, "Ti": {"Vzz_1e21_V_per_m2": 2.21, "asymmetry": 0.31, "Vzz_axis": "at 23° to its shortest bond (to O)", "isotope": "49Ti", "quadrupole_coupling_size_MHz": 13.2, "highest_NQR_line_MHz": 2.8}, "O1": {"Vzz_1e21_V_per_m2": 1.5, "asymmetry": 0.15, "isotope": "17O", "quadrupole_coupling_size_MHz": 0.93, "highest_NQR_line_MHz": 0.278}, "O2": {"Vzz_1e21_V_per_m2": 2.0, "asymmetry": 0.18, "isotope": "17O", "quadrupole_coupling_size_MHz": 1.24, "highest_NQR_line_MHz": 0.369}, "O3": {"Vzz_1e21_V_per_m2": -1.87, "asymmetry": 0.94, "isotope": "17O", "quadrupole_coupling_size_MHz": 1.15, "highest_NQR_line_MHz": 0.308}, "O4": {"Vzz_1e21_V_per_m2": 0.61, "asymmetry": 0.15, "isotope": "17O", "quadrupole_coupling_size_MHz": 0.378, "highest_NQR_line_MHz": 0.113}}}, "ground_state": {"method": "r²SCAN", "program": "dft", "energy_above_hull_meV_per_atom": 6, "magnetic_order": "none"}, "notes_on_the_results": {"notes": ["Where the asymmetry is near 1, Vzz's sign and axis say little.", "The remaining notes are on the crystal's structure and ground state.", "The crystal's relaxation moved far from the starting structure."]}, "run_times": {"this_property": ["r²SCAN single point with electric field gradients (10 atoms, 300 k-points): 17 s on 4 vCPUs (Intel Xeon)."]}}